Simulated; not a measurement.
{"formula": "Ti3Mn2Al3", "space_group": "Immm", "property": "magnetic moments under pressure", "method": {"name": "r²SCAN, from cells of slightly less and more volume with the shape and atoms relaxed, at 0 K", "program": "dft", "known_error": "In our tests of r²SCAN on three strongly magnetic metals, the net moment's fall with pressure was within 12% of the measured one in two of them, but three times too small in YFe₂, and in 29 crystals whose d ln m/d ln V was 1 or more, another meta-GGA found no magnetic order in half, and typically differed by a factor of two in the rest."}, "notes": ["The remaining notes are on the crystal's structure and ground state.", "r²SCAN can give a metal moments that are too large, or that the real one lacks, and can choose the wrong order."], "caution": "The crystal's structure or ground state is in some doubt; see the notes after the results.", "values": {"log_moment_slope_with_log_volume": 1.68, "hydrostatic_bulk_modulus_GPa": 96.9}, "structure": {"cell": {"a": 3.948, "b": 3.998, "c": 15.534}, "sites": [["Ti", "2a", 0, 0, 0], ["Ti", "4j", 0.5, 0, 0.1302], ["Mn", "4i", 0, 0, 0.247], ["Al", "2c", 0.5, 0.5, 0], ["Al", "4j", 0.5, 0, 0.3659]], "relaxed_in": "r²SCAN", "starting_structure": "a calculated one from the Alexandria database"}, "ground_state": {"method": "r²SCAN", "program": "dft", "energy_above_hull_meV_per_atom": 37, "magnetic_order": "ferrimagnetic"}, "notes_on_the_results": {"notes": ["With 2% less and more volume (steps of 0.02 in ln V), and the shape and atoms relaxed, in the same magnetic order, the pressure changes by +2.03 and −1.84 GPa, which is a bulk modulus of 96.9 GPa. Each 1% of volume changes a by 0.26%, b by 0.30% and c by 0.44%.", "The integral of the spin density's size, which is 1.15 μB per atom, changes by −3.41% when squeezed and by +3.33% when stretched, so d ln m/d ln V is 1.68. The net moment changes by −0.030 and +0.030 μB per formula unit.", "The remaining notes are on the crystal's structure and ground state.", "In its magnetic order, a distortion shifts atoms by up to 0.02 Å, which is averaged out in the structure that is given."]}, "run_times": {"this_property": ["r²SCAN relaxation in a fixed cell, 6 runs (16 atoms, 420 k-points, spin-polarised): from 50 s to 1.9 min (both of those: 4 steps) on 16 vCPUs, summing to 7.2 min."]}}